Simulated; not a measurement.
{"formula": "Sc3Zr3TaN8", "space_group": "R-3m", "property": "band gap", "method": {"name": "HSE06, without phonons or spin–orbit coupling, but for the values that name the coupling", "program": "dft", "known_error": "In our tests HSE06 closed several narrow gaps, of up to 0.3 eV, and an optical one of 0.75 eV. A zero can also be false where the real crystal has a lower symmetry."}, "notes": ["The calculation keeps the crystal's symmetry, so it could miss a gap that needs orbitals or charges to order, or atoms to pair."], "values": {"band_gap_eV": 0.0, "band_gap_with_spin_orbit_eV": 0.0}, "structure": {"cell": {"a": 6.381, "c": 15.607}, "sites": [["Sc", "9d", 0.5, 0, 0.5], ["Zr", "9e", 0.5, 0, 0], ["Ta", "3a", 0, 0, 0], ["N", "6c", 0, 0, 0.2497], ["N", "18h", 0.1563, 0.8437, 0.077]], "relaxed_in": "r²SCAN", "starting_structure": "a calculated one from the Alexandria database"}, "ground_state": {"method": "r²SCAN", "program": "dft", "energy_above_hull_meV_per_atom": 34, "band_gap_eV": 0.0, "band_gap_with_spin_orbit_eV": 0.0, "magnetic_order": "none"}, "notes_on_the_results": {"notes": ["When HSE06 is made self-consistent with spin–orbit coupling, there is still no gap."]}, "run_times": {"this_property": ["HSE06 single point with band energies (15 atoms, 108 k-points, bands at 8 k-points): 40 s on 16 vCPUs (AMD EPYC).", "HSE06 single point (15 atoms, 108 k-points): 25 s on 16 vCPUs (AMD EPYC).", "r²SCAN+SOC single point with band energies (15 atoms, 196 k-points, with a search for the band edges over many further k-points): 20 s on 16 vCPUs (AMD EPYC).", "HSE06+SOC single point with band energies (15 atoms, 108 k-points, bands at 2 k-points): 2.9 min on 32 vCPUs (AMD EPYC).", "Together these used 1.9 vCPU-hours."]}}